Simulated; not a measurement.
{"formula": "CeMnSi", "space_group": "P4/nmm", "property": "magnetic moments under pressure", "method": {"name": "r²SCAN, from cells of slightly less and more volume with the shape and atoms relaxed, at 0 K", "program": "dft", "known_error": "In our tests of r²SCAN on three strongly magnetic metals, the net moment's fall with pressure was within 12% of the measured one in two of them, but three times too small in YFe₂, and in 29 crystals whose d ln m/d ln V was 1 or more, another meta-GGA found no magnetic order in half, and typically differed by a factor of two in the rest."}, "notes": ["r²SCAN can give V, Cr or Mn moments that are too large, or that the real metal lacks, and may then make it far too soft. In one test, on ten metals in which a third or more of the atoms were of those elements and had at least 1 μB, three bulk moduli were 24 to 43% below the measured ones, and the rest within 18%.", "The remaining notes are on the crystal's structure and ground state.", "r²SCAN leaves the 4f electron of trivalent Ce at the Fermi level, which can make an insulator a metal. A partly filled 4f shell has several states in r²SCAN, and a calculation can end in one that is up to 0.1 eV per atom above the lowest.", "r²SCAN can give a metal moments that are too large, or that the real one lacks, and can choose the wrong order.", "r²SCAN's large moments on Mn made several metals' volumes over 5% too large in our tests."], "caution": "The crystal's structure or ground state is in some doubt; see the notes after the results.", "structure": {"origin_choice": 2, "cell": {"a": 4.144, "c": 7.336}, "sites": [["Ce", "2c", 0.25, 0.25, 0.3386], ["Mn", "2a", 0.75, 0.25, 0], ["Si", "2c", 0.25, 0.25, 0.7962]], "relaxed_in": "r²SCAN", "starting_structure": "a calculated one from the Materials Project"}, "values": {"log_moment_slope_with_log_volume": 0.63, "hydrostatic_bulk_modulus_GPa": 61.2}, "ground_state": {"method": "r²SCAN", "program": "dft", "energy_above_hull_meV_per_atom": 0, "magnetic_order": "antiferromagnetic"}, "notes_on_the_results": {"notes": ["With 2% less and more volume (steps of 0.02 in ln V), and the shape and atoms relaxed, in the same magnetic order, the pressure changes by +1.27 and −1.18 GPa, which is a bulk modulus of 61.2 GPa. Each 1% of volume changes a by 0.30% and c by 0.41%.", "The integral of the spin density's size, which is 1.90 μB per atom, changes by −1.31% when squeezed and by +1.22% when stretched, so d ln m/d ln V is 0.63.", "The remaining notes are on the crystal's structure and ground state.", "Learned potentials relaxed some other structures of this formula and put them higher, and DFT didn't calculate them, so one may still be lower.", "In its magnetic order, a distortion strains the crystal by up to 0.8% and shifts atoms by up to 0.03 Å, which is averaged out in the structure that is given."]}, "run_times": {"this_property": ["r²SCAN relaxation in a fixed cell, 6 runs (12 atoms, 360 k-points, spin-polarised): from 52 s (1 step) to 2.0 min (4 steps) on 16 vCPUs (AMD EPYC), summing to 9.0 min."]}}